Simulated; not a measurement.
{"formula": "BiIn2Se4I", "space_group": "Pnma", "property": "refractive index and optical absorption", "method": {"name": "r²SCAN+rVV10 by independent particles, moved to HSE06's gap, without excitons, local fields, phonons or spin–orbit coupling", "program": "dft", "known_error": "In our tests on 54 crystals with direct gaps over 1.2 eV, it missed the refractive index measured below the gap by 3% on average, while Abbe numbers were about a quarter too high, and absorption near the edge was often only half the measured."}, "notes": ["Local fields would lower the index and the absorption most for light polarised perpendicular to its chains. If p, d or f levels of Bi and I form a band edge, spin–orbit coupling mixes them, which can brighten a weak or forbidden transition, though not one that parity forbids, and can shrink the spread between polarisations.", "The onsets share the error of HSE06's gap. In our tests on 56 compounds of Tl, Pb or Bi, HSE06 without spin–orbit coupling missed the measured gap by 0.5 eV on average, and was usually too wide.", "Coordinates of k are in the reciprocal axes of the conventional cell.", "The remaining notes are on the crystal's structure and ground state.", "Without spin–orbit coupling, the gap in r²SCAN+rVV10 of a compound of Pb, Bi or Po can be far wider than the real one, as it is in PbTe and Bi₂Te₃.", "With spin–orbit coupling a gap in r²SCAN+rVV10 is usually too narrow, so it needn't be nearer the real one than the gap without."], "caution": "Some of these results are doubtful; see the notes after them.", "structure": {"cell": {"a": 13.706, "b": 4.102, "c": 16.82}, "sites": [["Bi", "4c", 0.0392, 0.25, 0.1116], ["In", "4c", 0.243, 0.25, 0.4981], ["In", "4c", 0.3929, 0.25, 0.8624], ["Se", "4c", 0.1074, 0.25, 0.9601], ["Se", "4c", 0.2204, 0.25, 0.3348], ["Se", "4c", 0.3236, 0.25, 0.6426], ["Se", "4c", 0.3854, 0.25, 0.0176], ["I", "4c", 0.0625, 0.25, 0.7226]], "relaxed_in": "r²SCAN+rVV10", "starting_structure": "a calculated one from the Materials Project"}, "values": {"refractive_index_at_long_wavelengths": 2.91, "electronic_permittivity": 8.48, "refractive_index_at_589_nm": 3.38, "refractive_index_at_589_nm_by_polarisation": {"along a": 3.45, "along b": 3.46, "along c": 3.22}, "birefringence_at_long_wavelengths": 0.157, "birefringence_at_589_nm": 0.239, "abbe_number": null, "onset_of_direct_absorption_at_1_per_μm_eV": 2.21, "onset_above_band_gap_eV": 0.07, "onset_of_direct_absorption_at_10_per_μm_eV": 2.7, "direct_absorption_at_589_nm_per_μm": 0, "efficiency_of_an_ideal_solar_cell_0.5_μm_thick_by_direct_absorption_percent": 17.4}, "ground_state": {"method": "r²SCAN+rVV10", "program": "dft", "energy_above_hull_meV_per_atom": 0, "magnetic_order": "none"}, "notes_on_the_results": {"notes": ["Every transition is moved up by 0.38 eV, which makes the least direct gap 2.19 eV, as in HSE06. The band gap in HSE06 is 2.14 eV, and without phonons nothing is absorbed between the two.", "The transition across r²SCAN+rVV10's least direct gap, at a point near k = (0.29, 0, 0.21), is weak: its Kane energy 2|p|²/m is 0.34 eV, as a mean over polarisations (0.82 along a, 0.00 along b and 0.20 along c). The first transition at that point whose mean Kane energy is 1 eV or more lies 0.52 eV higher.", "Some polarisation reaches 1 per μm at 2.19 eV, and at 2.41 eV all of them do, a spread of 0.22 eV. By axis, it is first reached at 2.19 eV along a, 2.41 eV along b and 2.22 eV along c.", "Up to 9 eV, the mean ε₂, smoothed by 0.1 eV, has a peak of 15 at 4.0 eV.", "The mean index rises by 0.4960 from 656 to 486 nm, for an Abbe number of 4.8, which doesn't count, since the crystal absorbs at or near those wavelengths.", "Sunlight (AM1.5G) offers 11.8 mA/cm² above the band gap of 2.14 eV, of which a film 500 nm thick on a mirror, with no reflection at its front, absorbs 10.3. With only the radiative loss of a perfect absorber with that gap, a film's efficiency would be 17.4%.", "Spin–orbit coupling, which is left out, narrows the least direct gap by 0.41 eV, and may move the onsets by as much. The absorption at 589 nm could then be much stronger. A solar cell's efficiency could be far from this one.", "The remaining notes are on the crystal's structure and ground state.", "The ground state's band edges weren't searched for again with spin–orbit coupling, so its gap with that may be too wide."]}, "run_times": {"this_property": ["HSE06 single point with band energies (32 atoms, 6 k-points, bands at 10 k-points): 1.7 min on 32 vCPUs (AMD EPYC).", "r²SCAN+rVV10 single point with independent-particle optics (32 atoms, 16 k-points, 4-point k-mesh for the optics, 410 bands, k·p interpolation between the k-points): 35 s on 16 vCPUs (AMD EPYC).", "r²SCAN+rVV10 single point with independent-particle optics (32 atoms, 16 k-points, 1 k-point for the optics, 60 empty bands): 67 s on 16 vCPUs (Intel Xeon).", "Together these used 82 vCPU-minutes."]}}